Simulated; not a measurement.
{"formula": "Rh7Ir3", "space_group": "C2/m", "property": "electric field gradients and quadrupole couplings", "method": {"name": "r²SCAN", "program": "dft", "known_error": "These runs use's own PAW data, which differ from the ground state's."}, "notes": ["The gradients are for atoms at rest. Vzz is the tensor's principal value of largest size. A coupling is the size of eQVzz/h, for the isotope's tabulated quadrupole moment Q (Stone, IAEA, INDC(NDS)-0833, 2021). A site's number counts its element's sites in the structure's order.", "Spin–orbit coupling is left out, which can move the gradients at and beside Ir. In our tests it moved some heavy elements' by next to nothing, and Bi's in Bi₂Se₃ by over half."], "caution": "Some of these results are doubtful; see the notes after them.", "structure": {"cell": {"a": 13.745, "b": 3.811, "c": 5.392, "beta": 101.24}, "sites": [["Rh", "2a", 0, 0, 0], ["Rh", "4i", 0.1994, 0, 0.5995], ["Rh", "4i", 0.3995, 0, 0.1997], ["Rh", "4i", 0.4009, 0, 0.7009], ["Ir", "2c", 0, 0, 0.5], ["Ir", "4i", 0.2012, 0, 0.1003]], "relaxed_in": "r²SCAN", "starting_structure": "a calculated one from the Alexandria database"}, "values": {"sites": {"Rh1": {"Vzz_1e21_V_per_m2": 0.49, "asymmetry": 0.42}, "Rh2": {"Vzz_1e21_V_per_m2": -0.29, "asymmetry": 0.54}, "Rh3": {"Vzz_1e21_V_per_m2": 0.46, "asymmetry": 0.37}, "Rh4": {"Vzz_1e21_V_per_m2": 0.68, "asymmetry": 0.16}, "Ir1": {"Vzz_1e21_V_per_m2": -1.18, "asymmetry": 0.93, "Vzz_axis": "along c (towards a neighbouring Rh)", "isotope": "191Ir", "quadrupole_coupling_size_MHz": 23.2, "highest_NQR_line_MHz": 13.2}, "Ir2": {"Vzz_1e21_V_per_m2": -0.7, "asymmetry": 0.86, "Vzz_axis": "at 47° to its shortest bond (to Ir)", "isotope": "191Ir", "quadrupole_coupling_size_MHz": 13.7, "highest_NQR_line_MHz": 7.67}}}, "ground_state": {"method": "r²SCAN", "program": "dft", "energy_above_hull_meV_per_atom": 9, "magnetic_order": "none"}, "notes_on_the_results": {"notes": ["At Ir1, a coarser mesh of k-points changes the gradient by 6%.", "At Ir2, a coarser mesh of k-points changes the gradient by 10%.", "By Löwdin's projections in the DFT code, Ir1's d orbitals hold 7.84 electrons, and dxy + dx²−y² − (dxz + dyz)/2 − dz² is −0.02, with z along the axis of Vzz; Ir2's d orbitals hold 7.83 electrons, and dxy + dx²−y² − (dxz + dyz)/2 − dz² is 0.00, with z along the axis of Vzz. These counts move charge from anions to cations, so they compare only between sites with like neighbours, and to about 0.03 electron. A positive imbalance makes Vzz more positive, but uneven p orbitals, which aren't counted, often outweigh it.", "The gradient at Ir1 and Ir2 is less sure than the known error says.", "At Rh1, Rh2, Rh3 and Rh4, a coarser mesh of k-points may change the gradient by up to a quarter, or by 0.04 × 10²¹ V/m² where it is small.", "Where the asymmetry is near 1, Vzz's sign and axis say little."]}, "run_times": {"this_property": ["r²SCAN single point with electric field gradients (10 atoms, 3,240 k-points): 86 s on 16 vCPUs (Intel Xeon).", "r²SCAN single point with electric field gradients on a coarser k-mesh as a check (10 atoms, 1,500 k-points): 32 s on 16 vCPUs (Intel Xeon).", "r²SCAN single point (10 atoms, 756 k-points): 17 s on 16 vCPUs (AMD EPYC).", "Together these used 36 vCPU-minutes."]}}